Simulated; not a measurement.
{"formula": "SrCoN3", "space_group": "C2/m", "property": "electric field gradients and quadrupole couplings", "method": {"name": "r²SCAN", "program": "dft", "known_error": "In our tests on 74 crystals, none a known magnet or with a U, 83 quadrupole couplings lay typically 10% from the measured ones, but small ones can be far off, and in four salts with nearly degenerate d orbitals Fe's Mössbauer splittings were mostly 1.6 to 3 times too large."}, "notes": ["The gradients are for atoms at rest. Vzz is the tensor's principal value of largest size. A coupling is the size of eQVzz/h, for the isotope's tabulated quadrupole moment Q (Stone, IAEA, INDC(NDS)-0833, 2021). A site's number counts its element's sites in the structure's order.", "The gradients are those of the magnetic state, whose order, uneven filling of the orbitals or slight distortion can give a site a gradient or an asymmetry that the structure's symmetry forbids. Where it makes a site's atoms differ, the largest is given. An NQR line leaves out the hyperfine field of that order, which would split it.", "The remaining notes are on the crystal's structure and ground state.", "r²SCAN can choose the wrong magnetic order, or give one to a crystal that really has none."], "caution": "The crystal's structure or ground state is in some doubt; see the notes after the results.", "structure": {"cell": {"a": 11.33, "b": 4.002, "c": 7.525, "beta": 103.29}, "sites": [["Sr", "4i", 0.1776, 0, 0.2886], ["Co", "4i", 0.4613, 0, 0.3533], ["N", "4i", 0.3534, 0, 0.971], ["N", "4i", 0.3786, 0, 0.5331], ["N", "4i", 0.3968, 0, 0.127]], "relaxed_in": "r²SCAN", "starting_structure": "a calculated one from the Alexandria database"}, "values": {"sites": {"Sr": {"Vzz_1e21_V_per_m2": -3.14, "asymmetry": 0.56, "isotope": "87Sr", "quadrupole_coupling_size_MHz": 23.2, "highest_NQR_line_MHz": 3.76}, "Co": {"Vzz_1e21_V_per_m2": -8.96, "asymmetry": 0.56, "Vzz_axis": "towards a neighbouring N", "isotope": "59Co", "quadrupole_coupling_size_MHz": 91.0, "highest_NQR_line_MHz": 18.8}, "N1": {"Vzz_1e21_V_per_m2": 2.97, "asymmetry": 0.28, "isotope": "14N", "quadrupole_coupling_size_MHz": 1.47, "highest_NQR_line_MHz": 1.2}, "N2": {"Vzz_1e21_V_per_m2": -3.49, "asymmetry": 0.1, "isotope": "14N", "quadrupole_coupling_size_MHz": 1.73, "highest_NQR_line_MHz": 1.34}, "N3": {"Vzz_1e21_V_per_m2": -4.81, "asymmetry": 0.66, "isotope": "14N", "quadrupole_coupling_size_MHz": 2.38, "highest_NQR_line_MHz": 2.17}}}, "ground_state": {"method": "r²SCAN", "program": "dft", "energy_above_hull_meV_per_atom": 0, "magnetic_order": "antiferromagnetic"}, "notes_on_the_results": {"notes": ["By Löwdin's projections, Co's d orbitals hold 7.58 electrons, and dxy + dx²−y² − (dxz + dyz)/2 − dz² is +0.07, with z along the axis of Vzz. These counts move charge from anions to cations, so they compare only between sites with like neighbours, and to about 0.03 electron. A positive imbalance makes Vzz more positive, but uneven p orbitals, which aren't counted, often outweigh it.", "The remaining notes are on the crystal's structure and ground state.", "Without a U, the gap in r²SCAN of a compound with moments on an open d shell can be several times too narrow."]}, "run_times": {"this_property": ["r²SCAN single point with electric field gradients (20 atoms, 140 k-points, spin-polarised): 42 s on 16 vCPUs (AMD EPYC).", "r²SCAN single point (20 atoms, 140 k-points, spin-polarised): 52 s on 16 vCPUs (AMD EPYC).", "Together these used 25 vCPU-minutes."]}}